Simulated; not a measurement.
{"title": "On bare rutile TiO₂(110), one Ti atom takes 3 CH₃COO", "sort": "removal by an acid", "process": "A model of a step in thermal atomic layer etching. Materials and reagents are varied systematically, so this pair needn't be a known or workable etch.", "surface": "bare rutile TiO₂(110). The reacting atom is one of the top Ti atoms, chosen for its low coordination. It starts with 5 O as neighbours.", "notation": "Each energy is that of its equation's right side less the left, so it's negative where energy is released. What isn't in square brackets is a gas.", "series": [{"series": "On oxides, a metal atom takes 3 CH₃COO", "what_changes": "the surface", "here": "bare rutile TiO₂(110)"}, {"series": "On the (110) face of a rutile dioxide, a metal atom takes 3 CH₃COO", "what_changes": "the compound", "here": "TiO₂"}, {"series": "On bare rutile TiO₂(110), one Ti atom takes 3 of an anionic ligand", "what_changes": "the ligand", "here": "CH₃COO"}, {"series": "On bare rutile TiO₂(110), one Ti atom takes one CH₃COO after another", "what_changes": "their number", "here": 3}], "method": {"slab": "The slab was cut from the bulk crystal, with 3 trilayers, of which the lowest is held. Its back has split water, which stands in for the crystal below. For this record DFT relaxed all but the 54 held atoms of the slab's 126 (Ti₃₆H₁₂O₇₈), in a periodic cell of 10.97 by 10.97 Å at 72° (1.15 nm²) that is 30 Å high.", "dft": "Plane-wave PAW DFT in our DFT code, with a cutoff of 570 eV (around which the plane waves fade out), the Γ point alone, Gaussian smearing of 0.02 eV and a dipole correction. Each gas is one molecule in a box, at the same cutoff. Structures were converged on r²SCAN+rVV10's own forces, to 0.03 eV/Å unless a doubt says otherwise, by our optimiser, in which a learned potential only chooses the next point. Each energy is then a single point with a search for lower electronic states, magnetic ones included. The values in HSE06-D3(BJ), rev-vdW-DF2, RPBE and ωB97M-V are such single points on r²SCAN+rVV10's structures, and not those methods' own minima or saddles. RPBE has no dispersion term, so can put a state that dispersion binds, as it does a large adsorbed molecule, far too high.", "search": "Each changed surface was searched with the potential PET-MAD-S 1.6, learned from r²SCAN without spin, with D3(BJ) added, in 528 to 576 relaxations from random starts, short hot dynamics, ligands placed anew, hops of anions and hops of protons. Only forms in which every ligand is whole and bonded to the reacting atom, and no other metal atom has moved by over 1.6 Å, were counted. Those counts include a deeper search, from new starts and with more moves of anions, for the surface with 2 CH₃COO on its Ti atom and 2 H on its O atoms and the surface with 3 CH₃COO on its Ti atom and 3 H on its O atoms. Molecules' shapes and spins were searched with the learned potential OrbMol-v2. DFT relaxed the lowest one or few of each, and its own lowest is given. A lower form may exist."}, "known_errors": ["This sort missed our check against whether acetylacetone etches oxide powders continuously, a little or not at all, which tests only an order. Over 9 cases, the energy of an atom's whole removal from one flat face in r²SCAN+rVV10 put 7 of 20 like pairs (35%) in the measured order, where the mark was 75% and chance gives 50%. So these energies alone don't tell which oxides an acid etches. No other acid was tested. Split afterwards, 4 of 6 pairs of one valence were right, but only 3 of the other 14. The likely reason is that these energies lack the entropy of the gas that is used up, and so favour a metal that takes more ligands.", "A search with twice the effort and another seed led DFT to a form of one of the changed surfaces over 0.1 eV lower in 11 of 46 repeated cases (by up to 1.33 eV). Those repeats were made without any deeper search. On halides, slabs with 1.5 to 2.1 times the atoms changed 12 cases' energies by 0.076 eV on average (2.1% of their mean size), and by at most 0.22. VASP, on the same structures and where it found the same total moments, changed 26 cases' energies by 0.035 eV on average (1.3% of their mean size), and by at most 0.18. A finer k-mesh changed 24 cases' energies by 0.007 eV on average (0.2% of their mean size), and by at most 0.08.", "With two or more ligands on the atom, one search alone can miss a far lower form. ", "Molecules and crystals passed our check of the changes between like cases, against measured or tabulated enthalpies, which include the vibrations that these energies lack. r²SCAN+rVV10's mean errors, with their shares of the enthalpies' mean size, were 0.17 eV (5%) for 19 sublimations of halides, 0.10 eV (9%) for 13 gaseous dimers and adducts, 0.31 eV (33%) for 9 gas reactions that each exchange two to four F for Cl (half of it from InF₃ alone) and 0.33 eV (35%) for 4 reactions that form gaseous acetylacetonates. In the first two groups its values mostly lie above the enthalpies. On r²SCAN+rVV10's structures the four shares were 4, 8, 50 and 52% in HSE06-D3(BJ); 11, 10, 39 and 46% in rev-vdW-DF2; 43, 42, 41 and 53% in RPBE; 4, 5, 35 and 24% in ωB97M-V.", "Energies are electronic ones, extrapolated to no smearing, with no zero-point, thermal or entropy terms and no spin–orbit coupling. They hold for this slab and coverage, and the slab's size wasn't varied for this case.", "These are differences between minima. No barrier was calculated, nor any decomposition of the ligands, and each gas is the one written molecule, though some would condense or form larger ones."], "doubts": ["Some of these results are doubtful; see the notes after them."], "values": [{"quantity": "energy to take up the last ligand from its acid", "definition": "[the surface with 2 CH₃COO on its Ti atom and 2 H on its O atoms] + CH₃COOH → [the surface with 3 CH₃COO on its Ti atom and 3 H on its O atoms]", "eV": {"r²SCAN+rVV10": -0.75, "HSE06-D3(BJ)": -0.73, "rev-vdW-DF2": -0.63, "RPBE": -0.09, "ωB97M-V": -0.72}, "agreement": "The 4 methods with dispersion agree on the sign, and span 0.12 eV, or 16% of r²SCAN+rVV10's value. RPBE, without dispersion, has the same sign as r²SCAN+rVV10."}], "notes": ["In the search for the surface with 2 CH₃COO on its Ti atom and 2 H on its O atoms, the learned potential met a form 1.18 eV below its own lowest, in which a ligand was no longer bonded to the reacting atom, and which DFT didn't calculate. That form was passed over, so the state may be metastable.", "In the search for the surface with 3 CH₃COO on its Ti atom and 3 H on its O atoms, the learned potential met a form 0.49 eV below its own lowest, in which a ligand was no longer bonded to the reacting atom, and which DFT didn't calculate. That form was passed over, so the state may be metastable.", "With 3 CH₃COO, the Ti atom has moved 2.2 Å from its site, and is already partly removed."], "states": {"about": "All of these are r²SCAN+rVV10's, unless a key names another method. An atom's number is its place in the cell, and a bonded neighbour is any atom within about 1.3 times the sum of the covalent radii. A slab's gap and edges are those of the whole thin slab at its k-points, surface states and underside included, so they aren't the material's own. The dipole is the whole cell's, and is positive where its positive end is on top. Numbers differ from state to state. Positions are those of the reacting atom, its ligands and their bonded neighbours, or of the atoms around a vacancy, with the vacuum along +z.", "each": [{"state": "the starting surface", "formula": "Ti₃₆H₁₂O₇₈", "bonded_neighbours_Å": {"Ti98": "O86 1.79, O110 1.94, O109 1.94, O119 1.94, O118 1.94"}, "bonds_that_tie_it_to_the_surface_Å": {"Ti98": [1.79, 1.94, 1.94, 1.94, 1.94]}, "bader_charges_e": {"Ti98": 2.33}, "gap_eV": {"r²SCAN+rVV10": 2.27, "HSE06-D3(BJ)": 3.43}, "band_edges_from_the_vacuum_eV": {"r²SCAN+rVV10": {"highest_filled": -7.53, "lowest_empty": -5.26}, "HSE06-D3(BJ)": {"highest_filled": -8.27, "lowest_empty": -4.84}}, "dipole_e_Å": -0.52, "positions_Å": "O86 2.40 1.74 12.84; Ti98 2.40 1.73 14.64; O109 0.49 1.84 14.97; O110 2.87 3.58 14.97; O118 1.93 -0.13 14.95; O119 4.31 1.62 14.95"}, {"state": "the surface with 2 CH₃COO on its Ti atom and 2 H on its O atoms", "formula": "Ti₃₆C₄H₂₀O₈₂", "other_starts_relaxed_by_dft_lie_higher_by_eV": [0.06, 0.06, 0.18, 0.19], "bonded_neighbours_Å": {"Ti98": "O110 1.90, O125 1.91, O109 2.00, O119 2.01, O137 2.14, O127 2.14, O86 2.44", "H141": "O122 0.97", "H142": "O118 0.97"}, "bonds_that_tie_it_to_the_surface_Å": {"Ti98": [1.9, 1.91, 2.0, 2.01, 2.44]}, "ligands'_bonds_to_metal_atoms_Å": ["CH₃COO: O127–Ti98 2.14, O130–Ti99 2.04", "CH₃COO: O134–Ti97 2.05, O137–Ti98 2.14"], "rise_from_its_starting_place_Å": 0.65, "bader_charges_e": {"Ti98": 2.35, "O127": -1.23, "O130": -1.24, "O134": -1.24, "O137": -1.23, "sum over the ligands": -1.27}, "gap_eV": {"r²SCAN+rVV10": 2.25, "HSE06-D3(BJ)": 3.4}, "dipole_e_Å": 0.24}, {"state": "the surface with 3 CH₃COO on its Ti atom and 3 H on its O atoms", "formula": "Ti₃₆C₆H₂₄O₈₄", "other_starts_relaxed_by_dft_lie_higher_by_eV": [0.09, 0.18, 0.21], "bonded_neighbours_Å": {"Ti98": "O125 1.87, O119 1.94, O142 1.97, O118 1.97, O127 2.02, O134 2.03", "H141": "O109 0.98", "H149": "O124 1.04", "H150": "O122 0.97"}, "bonds_that_tie_it_to_the_surface_Å": {"Ti98": [1.87, 1.94, 1.97]}, "ligands'_bonds_to_metal_atoms_Å": ["CH₃COO: O127–Ti98 2.02, O130–Ti99 2.03", "CH₃COO: O134–Ti98 2.03, O137–Ti97 2.06", "CH₃COO: O142–Ti98 1.97"], "rise_from_its_starting_place_Å": 1.82, "bader_charges_e": {"Ti98": 2.36, "O127": -1.25, "O130": -1.25, "O134": -1.25, "O137": -1.24, "O142": -1.24, "O145": -1.22, "sum over the ligands": -1.9}, "gap_eV": {"r²SCAN+rVV10": 2.25, "HSE06-D3(BJ)": 3.4}, "band_edges_from_the_vacuum_eV": {"r²SCAN+rVV10": {"highest_filled": -6.33, "lowest_empty": -4.08}, "HSE06-D3(BJ)": {"highest_filled": -7.08, "lowest_empty": -3.68}}, "dipole_e_Å": 0.25, "positions_Å": "Ti97 0.09 -0.03 14.78; Ti98 3.14 0.65 16.46; Ti99 4.58 3.43 14.83; O109 0.36 1.94 14.63; O118 1.96 -0.17 15.11; O119 4.28 1.54 15.16; O122 0.52 4.28 16.12; O124 1.96 -2.65 16.08; O125 4.25 -0.80 16.08; O127 4.25 1.67 17.81; C128 4.96 2.72 17.76; C129 5.95 2.96 18.85; O130 4.89 3.58 16.83; H131 6.92 2.65 18.46; H132 5.71 2.38 19.74; H133 6.00 4.03 19.08; O134 1.56 1.76 17.09; C135 0.44 1.24 17.45; C136 -0.19 1.76 18.69; O137 -0.13 0.33 16.80; H138 -0.41 2.82 18.54; H139 0.53 1.69 19.51; H140 -1.10 1.22 18.92; H141 1.19 2.12 14.15; O142 2.60 -0.43 18.01; C143 3.15 -1.41 18.64; C144 4.16 -1.05 19.69; O145 2.88 -2.59 18.40; H146 3.78 -0.24 20.32; H147 4.44 -1.91 20.28; H148 5.04 -0.65 19.17; H149 2.24 -2.68 17.08; H150 1.03 3.58 16.56"}, {"state": "CH₃COOH", "formula": "C₂H₄O₂", "bonded_neighbours_Å": {"H1": "O2 0.97"}, "bader_charges_e": {"H1": 0.59, "O5": -1.23}}]}, "notes_on_the_results": {"doubts": ["Binding on this face swings with the number of layers. On the bare slab, split water is bound about 0.1 eV (8%) more strongly than the mean for six and seven layers, and NH₃ within 2% of it. The slab's highest filled level lies in its lower half, about 0.3 eV inside the upper half's gap."]}, "run_times": ["r²SCAN+rVV10 relaxation in our DFT code, with the learned potential PET-MAD choosing the steps, 10 runs (126 to 150 atoms): 57 to 1,480 s each on 16 vCPUs (AMD EPYC, AMD EPYC 9755, Intel Xeon).", "r²SCAN+rVV10 single point in our DFT code, with a search for lower electronic states, 10 runs (126 to 150 atoms): 87 to 348 s each on 16 vCPUs (AMD EPYC, AMD EPYC 9755, Intel Xeon).", "search for low forms with the learned potential PET-MAD and D3(BJ), 8 runs (129 to 150 atoms): 1,433 to 6,318 s each on 16 vCPUs (AMD EPYC, Intel Xeon).", "search for low forms with the learned potential PET-MAD and D3(BJ) (126 atoms): 2,694 s on 32 vCPUs (AMD EPYC).", "rev-vdW-DF2 single point in our DFT code, with a search for lower electronic states, 3 runs (126 to 150 atoms): 41 to 102 s each on 16 vCPUs (AMD EPYC, AMD EPYC 9755, Intel Xeon 6975P-C).", "RPBE single point in our DFT code, with a search for lower electronic states, 3 runs (126 to 150 atoms): 26 to 73 s each on 16 vCPUs (AMD EPYC, AMD EPYC 9755, Intel Xeon 6975P-C).", "HSE06-D3(BJ) single point in our DFT code, with a search for lower electronic states (126 atoms): 19 s on one H200.", "ωB97M-V single point in our DFT code, with a search for lower electronic states, 3 runs (126 to 150 atoms): 35 to 47 s each on one H100.", "HSE06-D3(BJ) single point in our DFT code, with a search for lower electronic states, 2 runs (142 to 150 atoms): 20 to 32 s each on one H100.", "search for a molecule's low forms with the learned potential OrbMol-v2 (8 atoms): 14 s on 8 vCPUs (Intel Xeon).", "r²SCAN+rVV10 relaxation of a molecule in our DFT code, with the learned potential OrbMol-v2 choosing the steps (8 atoms): 18 s on 16 vCPUs (AMD EPYC).", "r²SCAN+rVV10 single point of a molecule in our DFT code, with a search for lower electronic states (8 atoms): 40 s on 8 vCPUs (AMD EPYC).", "rev-vdW-DF2 single point of a molecule in our DFT code, with a search for lower electronic states (8 atoms): 25 s on 8 vCPUs (AMD EPYC).", "RPBE single point of a molecule in our DFT code, with a search for lower electronic states (8 atoms): 12 s on 8 vCPUs (AMD EPYC).", "HSE06-D3(BJ) single point of a molecule in our DFT code, with a search for lower electronic states (8 atoms): 28 s on 8 vCPUs (AMD EPYC).", "ωB97M-V single point of a molecule in our DFT code, with a search for lower electronic states (8 atoms): 117 s on 8 vCPUs (AMD EPYC)."]}